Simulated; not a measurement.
{"formula": "VBe2", "space_group": "P6_3/mmc", "property": "electric field gradients and quadrupole couplings", "method": {"name": "r²SCAN", "program": "dft", "known_error": "In our tests on 74 crystals, none a known magnet or with a U, 83 quadrupole couplings lay typically 10% from the measured ones, but small ones can be far off, and in four salts with nearly degenerate d orbitals Fe's Mössbauer splittings were mostly 1.6 to 3 times too large."}, "notes": ["The gradients are for atoms at rest. Vzz is the tensor's principal value of largest size. A coupling is the size of eQVzz/h, for the isotope's tabulated quadrupole moment Q (Stone, IAEA, INDC(NDS)-0833, 2021). A site's number counts its element's sites in the structure's order.", "The gradients are those of the magnetic state, whose order, uneven filling of the orbitals or slight distortion can give a site a gradient or an asymmetry that the structure's symmetry forbids. Where it makes a site's atoms differ, the largest is given. An NQR line leaves out the hyperfine field of that order, which would split it."], "caution": "The crystal's structure or ground state is in some doubt; see the notes after the results.", "structure": {"cell": {"a": 4.347, "c": 7.099}, "sites": [["V", "4f", "1/3", "2/3", 0.0654], ["Be", "2a", 0, 0, 0], ["Be", "6h", 0.8297, 0.6594, 0.25]], "relaxed_in": "r²SCAN", "starting_structure": "a calculated one from the Materials Project"}, "values": {"sites": {"V": {"Vzz_1e21_V_per_m2": -1.94, "asymmetry": 0.0, "Vzz_axis": "along c (towards a neighbouring V)", "isotope": "51V", "quadrupole_coupling_size_MHz": 2.44, "highest_NQR_line_MHz": 0.524}, "Be1": {"Vzz_1e21_V_per_m2": 0.22, "asymmetry": 0.0, "isotope": "9Be", "quadrupole_coupling_size_MHz": 0.279, "highest_NQR_line_MHz": 0.14}, "Be2": {"Vzz_1e21_V_per_m2": 0.23, "asymmetry": 0.26, "isotope": "9Be", "quadrupole_coupling_size_MHz": 0.295, "highest_NQR_line_MHz": 0.149}}}, "ground_state": {"method": "r²SCAN", "program": "dft", "energy_above_hull_meV_per_atom": 0, "magnetic_order": "antiferromagnetic", "kind_of_order_is_decided_in_this_method": false}, "notes_on_the_results": {"notes": ["By Löwdin's projections, V's d orbitals hold 3.77 electrons, and dxy + dx²−y² − (dxz + dyz)/2 − dz² is −0.11, with z along the axis of Vzz. These counts move charge from anions to cations, so they compare only between sites with like neighbours, and to about 0.03 electron. A positive imbalance makes Vzz more positive, but uneven p orbitals, which aren't counted, often outweigh it.", "At Be1 and Be2, a coarser mesh of k-points may change the gradient by up to a quarter, or by 0.04 × 10²¹ V/m² where it is small.", "The remaining notes are on the crystal's structure and ground state.", "The magnetic order is undecided, since the lowest states are too close to rank with confidence. DFT often gives a metal weak moments that the real one lacks, so this one's may not be real."]}, "run_times": {"this_property": ["r²SCAN single point with electric field gradients, 2 runs (12 atoms, spin-polarised): 17 s (1,008 k-points) and 25 s (2,025 k-points) on 16 vCPUs (AMD EPYC).", "r²SCAN single point (12 atoms, 1,008 k-points, spin-polarised): 18 s on 16 vCPUs (AMD EPYC).", "Together these used 16 vCPU-minutes."]}}